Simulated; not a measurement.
{"material": "amorphous Al₅₀Sr₃₈La₁₂ oxide", "family": "amorphous high-κ oxides", "design": {"base": "Al", "second": "La", "second_percent": 12, "third": "Sr", "third_percent": 38, "fourth": null, "fourth_percent": 0, "nitrogen": 0}, "nominal_atomic_percent": {"Al": 21.65, "La": 5.19, "O": 56.71, "Sr": 16.45}, "method": "One cell of this glass, which learned potentials quenched from the melt and DFT then relaxed. One cell's values scatter about the glass's. Springs kept the hot anions from pairing. So fast a quench leaves more disorder than a real glass has, and the composition may really crystallise or unmix. VASP then calculated the cells in r²SCAN+rVV10 at one k-point, without spin. A cell counts as relaxed if no force is over 0.15 eV/Å. A learned potential proposes how the ions follow a strain or a field, and directions in which it slides are pinned. That can leave one cell's modulus a fifth too high. The moduli are Voigt's averages, an upper bound. Neighbours are counted within 1.32 times the cation's usual distance to its three nearest anions, and their means are over the cations. The mean bond length averages each kind of bond's median. The formation energy is from the elements' crystals and molecules, whose runs had their own cutoff and k-meshes, with no correction. The electrons' responses are plain r²SCAN's. The spectrum is of independent electrons on a finer mesh, with the empty bands raised by HSE06's shift. Tauc's line is fitted where α is 30,000 to 200,000 per cm, and no gap is given where it ends well below the cells' lowest transitions. The index is at 633 nm, from ε∞ in a finite field, with that spectrum's dispersion.", "check_against_measurements": {"summary": "Against measurements on dense films and bulk glasses of oxides and oxynitrides, this method's mean error, and its root-mean-square error in a change, were: density 1% low and 5% (45 cases); Young's modulus 18% low and 21% (29 cases); index 1% high and 3% (34 cases); dielectric constant κ 3% low and 37% (76 cases); Tauc gap 13% low and 23% (31 cases, and 1 with no value). Over amorphous materials of all sorts, they were 1% high and 2% for 50 bond lengths, and 1% high and 13% for 53 coordination numbers. No formation energy or thermal conductivity was compared.", "properties": {"density": {"bar": "met", "least_change_taken_as_resolved": "12%"}, "Young's modulus": {"bar": "missed, with an error in a change of 21% (23% among films), against a bar of 11% and 64% for predicting no change", "least_change_taken_as_resolved": "26%"}, "refractive index": {"bar": "missed, with an error in a change of 4.1% among films, against a bar of 3.5% and 19% for predicting no change", "least_change_taken_as_resolved": "7%"}, "dielectric constant κ": {"bar": "missed, with an error in a change of 37% (45% among films), against a bar of 15% and 90% for predicting no change", "least_change_taken_as_resolved": "57%"}, "Tauc gap": {"bar": "missed, with an error in a change of 23%, against a bar of 9% and 39% for predicting no change", "least_change_taken_as_resolved": "26%"}, "mean bond length": {"bar": "missed, with an error in a change of 2.7% among films, against a bar of 2% and 22% for predicting no change", "least_change_taken_as_resolved": "4%"}, "mean coordination number": {"bar": "missed, with an error in a change of 13% (15% among films), against a bar of 10% and 69% for predicting no change", "least_change_taken_as_resolved": "17%"}}}, "atoms_in_the_cell": {"Al": 21, "La": 5, "O": 55, "Sr": 16}, "density_g_per_cm3": 4.036, "youngs_modulus_gpa": 73.46, "mean_coordination": 5.238, "mean_bond_length_angstrom": 2.25, "formation_energy_ev_per_atom": -3.287, "static_dielectric_constant": 12.908, "refractive_index": 1.746, "tauc_gap_ev": 5.208, "bulk_modulus_gpa": 66.772, "shear_modulus_gpa": 27.897, "electronic_dielectric_constant": 2.983, "hse06_gap_between_levels_at_gamma_ev": 4.203, "failures": [], "structure_from_the_learned_potential": {"cubic_cell_side_angstrom": 11.353, "positions_angstrom": {"Al": [[10.572, 1.479, 1.578], [7.333, 6.755, 10.169], [7.179, 8.064, 1.448], [6.006, 2.842, 3.455], [5.037, 2.192, 6.421], [5.829, 7.387, 4.094], [4.27, 1.093, 1.713], [8.574, 10.544, 6.384], [7.046, 0.898, 8.737], [9.943, 5.645, 8.949], [10.256, 3.877, 6.556], [8.816, 3.186, 10.6], [11.276, 8.364, 2.436], [4.822, 5.007, 5.102], [0.001, 10.464, 0.075], [8.833, 10.365, 3.131], [0.033, 1.089, 6.107], [0.785, 6.733, 7.724], [0.222, 3.174, 3.892], [2.039, 9.508, 9.135], [2.917, 11.338, 6.737]], "La": [[3.782, 6.382, 9.733], [3.524, 8.148, 6.249], [5.575, 10.783, 4.032], [1.868, 6.365, 3.881], [2.479, 3.497, 1.756]], "O": [[5.904, 8.785, 5.143], [9.147, 8.925, 6.703], [5.932, 5.667, 10.052], [3.398, 1.67, 6.86], [8.12, 6.889, 0.419], [10.014, 4.474, 10.244], [3.38, 5.851, 5.578], [1.73, 3.999, 4.034], [0.03, 2.575, 7.061], [0.223, 8.879, 0.784], [3.749, 2.092, 0.354], [7.575, 9.72, 2.042], [10.108, 9.235, 3.399], [6.175, 6.122, 5.339], [11.24, 3.048, 2.171], [9.819, 2.058, 0.118], [0.85, 10.59, 9.852], [9.902, 0.328, 6.571], [0.08, 1.512, 4.426], [3.187, 1.727, 2.947], [10.98, 7.055, 9.173], [9.724, 10.754, 10.816], [11.179, 6.589, 2.267], [7.527, 10.93, 7.715], [2.054, 5.68, 8.415], [0.911, 6.904, 5.909], [8.04, 10.82, 4.691], [2.821, 8.493, 10.375], [5.91, 1.524, 2.262], [7.602, 3.813, 0.268], [5.865, 1.893, 7.92], [1.23, 11.223, 6.325], [0.51, 0.339, 1.253], [7.266, 8.376, 9.533], [6.113, 0.314, 10.108], [5.619, 7.963, 0.628], [3.256, 10.58, 8.324], [7.565, 3.675, 3.378], [8.534, 3.729, 6.555], [10.793, 5.267, 7.447], [2.935, 5.628, 0.684], [5.911, 1.778, 4.945], [8.276, 6.09, 8.757], [8.257, 2.118, 9.281], [4.185, 7.369, 3.522], [1.488, 8.471, 7.814], [1.407, 8.692, 3.379], [3.669, 10.514, 5.392], [9.303, 0.637, 2.527], [4.7, 7.783, 8.05], [4.903, 3.918, 6.473], [10.402, 4.084, 4.785], [4.156, 10.716, 1.997], [7.087, 7.025, 2.917], [4.844, 4.194, 3.491]], "Sr": [[8.39, 5.493, 4.68], [11.306, 9.097, 5.67], [5.272, 9.436, 9.942], [7.687, 0.578, 0.587], [8.624, 1.93, 4.705], [9.376, 4.921, 1.522], [4.008, 1.323, 9.495], [1.808, 11.225, 3.44], [3.437, 8.495, 1.504], [0.771, 6.693, 11.255], [5.868, 5.253, 1.216], [10.568, 1.115, 9.205], [2.234, 3.994, 6.635], [9.488, 9.025, 9.213], [6.835, 4.148, 8.171], [6.986, 7.846, 7.174]]}}, "structure_relaxed_by_dft": {"cubic_cell_side_angstrom": 11.339, "positions_angstrom": {"Al": [[10.474, 1.496, 1.601], [7.302, 6.756, 10.154], [7.214, 8.056, 1.432], [6.091, 2.839, 3.438], [5.043, 2.188, 6.377], [5.877, 7.319, 4.022], [4.258, 1.13, 1.687], [8.602, 10.51, 6.432], [7.011, 0.92, 8.76], [9.941, 5.619, 8.987], [10.289, 3.83, 6.627], [8.738, 3.243, 10.657], [11.318, 8.386, 2.463], [4.869, 4.994, 5.091], [0.012, 10.491, 0.079], [8.837, 10.335, 3.186], [0.087, 1.057, 6.114], [0.786, 6.684, 7.719], [0.212, 3.187, 3.885], [2.014, 9.519, 9.106], [2.937, 11.319, 6.686]], "La": [[3.743, 6.433, 9.683], [3.487, 8.146, 6.201], [5.612, 10.761, 3.998], [1.923, 6.318, 3.802], [2.261, 3.382, 1.556]], "O": [[5.876, 8.73, 5.056], [9.137, 8.876, 6.734], [5.867, 5.712, 10.012], [3.393, 1.669, 6.789], [8.215, 7.029, 0.334], [10.02, 4.455, 10.29], [3.428, 5.86, 5.538], [1.734, 4.004, 3.898], [0.079, 2.521, 7.11], [0.312, 8.932, 0.826], [3.716, 2.069, 0.29], [7.564, 9.69, 2.109], [10.157, 9.252, 3.434], [6.225, 6.101, 5.314], [11.099, 3.066, 2.193], [9.654, 2.036, 0.169], [0.819, 10.598, 9.82], [9.95, 0.284, 6.584], [0.1, 1.53, 4.441], [3.099, 1.765, 2.843], [10.982, 7.037, 9.181], [9.694, 10.715, 10.853], [11.19, 6.62, 2.281], [7.615, 10.955, 7.79], [2.068, 5.628, 8.401], [0.94, 6.839, 5.902], [8.047, 10.776, 4.746], [2.818, 8.532, 10.359], [5.901, 1.547, 2.235], [7.527, 4.001, 0.262], [5.844, 1.864, 7.882], [1.268, 11.147, 6.23], [0.489, 0.44, 1.215], [7.198, 8.358, 9.461], [6.057, 0.328, 10.108], [5.641, 7.961, 0.624], [3.23, 10.582, 8.286], [7.674, 3.628, 3.42], [8.563, 3.681, 6.618], [10.811, 5.23, 7.499], [2.874, 5.584, 0.69], [5.95, 1.761, 4.924], [8.276, 6.068, 8.776], [8.162, 2.177, 9.33], [4.272, 7.201, 3.342], [1.489, 8.431, 7.814], [1.481, 8.674, 3.397], [3.719, 10.501, 5.355], [9.27, 0.612, 2.573], [4.663, 7.809, 7.992], [4.911, 3.913, 6.468], [10.464, 4.08, 4.879], [4.163, 10.736, 2.009], [7.161, 6.945, 2.857], [4.944, 4.178, 3.512]], "Sr": [[8.448, 5.442, 4.758], [11.303, 9.036, 5.704], [5.245, 9.44, 9.904], [7.652, 0.502, 0.604], [8.657, 1.893, 4.771], [9.214, 5.038, 1.604], [3.971, 1.343, 9.429], [1.804, 11.219, 3.429], [3.434, 8.533, 1.486], [0.729, 6.696, 11.278], [5.614, 5.331, 1.248], [10.421, 1.099, 9.189], [2.243, 4.011, 6.572], [9.442, 8.963, 9.266], [6.815, 4.134, 8.19], [6.958, 7.812, 7.134]]}}, "run_times": ["melt and quench on the learned potential PET-MAD-S 1.6 (with VASP's single points, to correct its pressure), 6 runs (97 atoms): 6,741 to 10,267 s each on 4 vCPUs (AMD EPYC).", "r²SCAN+rVV10 relaxation in VASP, 6 runs (97 atoms): 489 to 3,154 s each on 16 vCPUs (AMD EPYC).", "r²SCAN response to a field in VASP, 4 runs (97 atoms): 1,313 to 2,641 s each on 16 vCPUs (AMD EPYC, Intel Xeon).", "r²SCAN+rVV10 force constants in VASP, 4 runs (97 atoms): 547 to 868 s each on 16 vCPUs (AMD EPYC, Intel Xeon).", "r²SCAN+rVV10 elastic constants in VASP, 6 runs (97 atoms): 783 to 1,499 s each on 16 vCPUs (AMD EPYC, Intel Xeon).", "HSE06 levels in VASP, 4 runs (97 atoms): 207 to 307 s each on 16 vCPUs (AMD EPYC, Intel Xeon).", "r²SCAN optical spectrum in VASP, 4 runs (97 atoms): 556 to 1,161 s each on 16 vCPUs (AMD EPYC, Intel Xeon)."]}